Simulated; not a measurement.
{"formula": "Ca2AuSb", "space_group": "Fm-3m", "property": "point defect", "of": {"defect": "As on Sb's site"}, "method": {"name": "r²SCAN+rVV10 supercell at one k-point, searched from several starting structures in PBEsol, corrected for its size, and set against HSE06's band edges", "program": "VASP 6.6.1, with our DFT code for the band edges and the permittivity, and pydefect 0.10.1 for the correction"}, "notes": ["Charges from +2 to −2 were calculated, in a supercell of 48 atoms whose images lie 10.5 Å apart. There, at one mean-value k-point, away from Γ, VASP relaxed 15 defect structures with PBEsol, and then, with r²SCAN+rVV10, the best at each charge that the defect held. A relaxation stops, often at its first step in the second functional, once it is predicted to gain under 4 meV more in the first or 8 meV in the second, and that gain is counted. One that runs out of steps may have up to 50 meV left. The size correction (after Kumagai and Oba) uses a static permittivity of 47. Across a direct gap of only 0.50 eV that permittivity may be too large, and so the correction too small.", "An electron that might trap itself beside it wasn't sought. Only the nearest neighbours are listed, so longer bonds may be left out.", "The remaining notes are on the crystal's structure and ground state.", "The ground state's two gaps alone don't show whether spin–orbit coupling has inverted the bands.", "Without spin–orbit coupling, a narrow gap in r²SCAN+rVV10 of a compound of Sb, Te, Hg or Tl can be too wide as well as too narrow.", "With spin–orbit coupling a gap in r²SCAN+rVV10 is usually too narrow, unless the bands are inverted, so it needn't be nearer the real one than the gap without."], "caution": "Some of these results are doubtful; see the notes after them.", "values": {"host_band_gap_eV": 0.36, "stable_charges": [0], "transition_levels": [], "formation_energy_with_fermi_level_at_valence_band_top_eV": {"0": -0.01}, "formation_energy_with_fermi_level_in_mid_gap_eV": -0.01, "growth_for_these_energies": {"favours_the_defect": "most", "chemical_potentials_from_elements_at_0_K_eV": {"As": -1.25, "Sb": -0.9}, "in_equilibrium_with": ["the phases into which the crystal would decompose, in its place", "solid CaAu₂ from the Materials Project", "solid Ca₅AuSb₃ from our own calculations", "solid Ca₈AuAs₅ (structure by analogy)"]}}, "structure": {"cell": {"a": 7.446}, "sites": [["Ca", "8c", 0.25, 0.25, 0.25], ["Au", "4a", 0, 0, 0], ["Sb", "4b", 0.5, 0.5, 0.5]], "relaxed_in": "r²SCAN+rVV10", "starting_structure": "a calculated one from the Open Quantum Materials Database"}, "ground_state": {"method": "r²SCAN+rVV10", "program": "our DFT code", "energy_above_hull_meV_per_atom": 43, "magnetic_order": "none"}, "notes_on_the_results": {"notes": ["Aligned by the mean electrostatic potential, HSE06's valence-band top lies 0.06 eV above r²SCAN+rVV10's, and its conduction-band bottom 0.04 eV below r²SCAN+rVV10's, whose gap is 0.46 eV with the supercell's settings. These values leave out spin–orbit coupling, which narrows the ground state's gap by 0.38 eV. Unless it is said below, a deep level stays put while those edges move, so its depth changes by that edge's shift.", "The defect is neutral at every Fermi level, with no level in the gap.", "At a charge of 0, it has 8 Ca at 3.13 Å and 6 Au at 3.77 Å, where Sb had 8 Ca at 3.22 Å and 6 Au at 3.72 Å.", "These energies put the crystal 43 meV per atom above its competing phases of other formulas, so it is taken as level with them, which narrows the chemical potentials' range or fixes them.", "When neutral it costs about nothing, so it mixes freely with the host.", "The remaining notes are on the crystal's structure and ground state.", "Another structure of this formula, one from our own calculations in space group P2_1/m, lies 42 meV per atom below the crystal."], "on_the_method": {"known_error": "This sort of defect wasn't checked systematically, but donors' levels deeper than 0.1 eV were 0.4 eV from measured ones on average, and anion vacancies' 0.6 eV; formation energies were 0.5 eV off for Schottky and Frenkel pairs, nearly all in halides, and a like calculation of neutral oxygen vacancies was 0.8 eV off."}}, "run_times": {"this_property": ["Our DFT code, r²SCAN single point, 2 runs (4 atoms): 5 s (5×5×5 k-mesh) and 6 s (7×7×7 k-mesh) on 4 vCPUs (AMD EPYC).", "Our DFT code, r²SCAN single point with band energies, 4 runs (4 atoms, 6×6×6 k-mesh): from 6 s (bands at 18 k-points) to 7 s (bands at 21 k-points) on 4 vCPUs (AMD EPYC), summing to 26 s.", "Our DFT code, HSE06 single point with band energies (4 atoms, 5×5×5 k-mesh, bands at 3 k-points): 13 s on 16 vCPUs (AMD EPYC).", "Our DFT code, r²SCAN single point with band energies (4 atoms, 6×6×6 k-mesh, bands at 4 k-points): 6 s on 4 vCPUs (Intel Xeon).", "Our DFT code, r²SCAN DFPT Γ-point phonons, permittivity and Born charges with their ground state (4 atoms, 7×7×7 k-mesh, 11×11×11 k-mesh for the density and further k-points of its own for the field's response): 2.2 min on 4 vCPUs (Intel Xeon).", "pydefect, finite-size charge corrections, 12 runs: 2 to 3 s each on 4 vCPUs, summing to 28 s.", "Its runs, timed or not, include those on the perfect crystal, and any on an element, but not those behind its hull of competing phases."]}}